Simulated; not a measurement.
{"material": "I4₁md TaAs(001) on Cmcm Hf₃AlN(010)", "family": "joints between two conductors", "design": {"substrate": "Hf3AlN", "film": "TaAs", "fit": 1}, "method": "One abrupt interface between two stoichiometric slabs in vacuum, at 0 K, with the film strained to the substrate. Indices are on the axes of each space group's standard setting. Each crystal was relaxed beforehand in r²SCAN+rVV10 in VASP. The learned potential PET-MAD ranked its faces and endings, and with D3 chose the arrangement, and but for magnetic metals and some other magnets set the film's thinning and inner displacements and each slab's far face, which DFT holds as they are. On earlier builds of our DFT code (PAW, 480 eV, dipole correction), r²SCAN+rVV10 first relaxed up to 6 Å on each side of the interface, and the same atoms of each slab alone, for up to three pairs of endings. The reported pair is the one that then had the highest work of separation less the cost of its two cuts, which is the potential's less what the bare slabs gain in DFT. The (001) of TaAs is cut with its metal outermost. Wherever its bare slab's outer plane isn't yet wholly of As, the method starts that slab again with its outer bilayer slid and turned over, so that each Ta lies over an atom of As in the next bilayer, and each As over one of Ta. The film is then joined to the substrate again. PET-MAD, with D3, tries 48 placings of the two relaxed slabs as rigid bodies, and r²SCAN+rVV10 relaxes the best. That cell ends 0.41 J/m² below the first, so it's reported, and its positions from the learned potential are that placing's. In the reported joined cell, TaAs's outer plane is wholly of As. The other bare slab is the search's own, and may not be its lowest.", "check_against_measurements": {"summary": "The works were compared with published values for 30 pairs. The 6 pairs of solid elements, whose values rest on estimated surface energies, were 0.27 J/m² off (root mean square), but the 24 of a metal on a carbide, nitride or boride, mostly measured as liquid drops and then raised by 28% (the median by which the solid metals' calculated surface energies exceed their liquids' measured surface tensions), were 1.3 J/m² too high on average, and their differences hardly beat predicting none (1.15 against 1.26 J/m²). The work functions of 41 faces, nearly all of elements, were 0.31 eV off, and 0.11 eV too low on average. Works between other compounds, and the distance, are unchecked. About a fifth of the library was added after this comparison: most of its magnets, ordered alloys and semimetals, every crystal of over 24 atoms, and those with Pr, Nd or a noble gas.", "properties": {"work of separation": {"bar": "missed, with an error in a change of 1.18 J/m², against a bar of 0.45 and 1.44 for predicting no change", "least_change_taken_as_resolved": "1.45 J/m²"}, "contact potential": {"bar": "missed, with an error in a change of 0.41 eV, against a bar of 0.30 and 0.82 for predicting no change", "least_change_taken_as_resolved": "0.45 eV"}}}, "warnings": ["Nothing tests how far the two crystals would react in time, or whether this interface could be grown. Other faces, endings or oxygen contents can give very different values."], "caution": "Some of these results are doubtful; see the notes after them.", "substrate": {"formula": "Hf3AlN", "space_group": "Cmcm", "lattice_lengths_A": [3.295, 11.325, 8.834], "face": "(010)", "cells_in_the_ending": 1, "outer_planes_before_relaxing": "Hf₂, Hf at 1.0 Å, N₂ at 1.5 Å, Hf at 1.9 Å", "on_the_relaxed_bare_face": "each element's outermost atom lies at a depth of 0.0 Å for Hf, 1.3 Å for N and 4.2 Å for Al", "bare_work_function_eV": 4.3}, "film": {"formula": "TaAs", "space_group": "I4_1md", "lattice_lengths_A": [3.437, 3.437, 11.67], "face": "(001)", "cells_in_the_ending": 1, "outer_planes_before_relaxing": "Ta, As at 1.0 Å, Ta at 2.9 Å", "on_the_relaxed_bare_face": "each element's outermost atom lies at a depth of 0.0 Å for As and 1.1 Å for Ta", "note": "The lattice lengths are the unstrained crystal's, and the bare levels the strained film's.", "bare_work_function_eV": 4.34}, "fit": "5 cells of TaAs(001) on 2 of Hf₃AlN(010), with [010] along [100], in 58.2 Å² and 100 atoms; the film is strained by +2.8% and −4.2% in the plane and +0.8% along its normal", "values": {"work_of_separation_J_per_m2": 3.28, "shortest_distance_across_A": 2.66, "contact_potential_eV": 0.04}, "standard_errors": {}, "definitions": {"work_of_separation_J_per_m2": "The energy to part the interface into two relaxed slabs, with the film still strained.", "shortest_distance_across_A": "The shortest distance between an atom of the substrate and one of the film.", "contact_potential_eV": "The film's work function less the substrate's, on the bare faces that join."}, "search": ["the learned potential PET-MAD, with D3's dispersion, relaxed 30 placings of 3 pairs of endings, and has a work of separation of 4.56 J/m² for the first joined cell, against its own bare slabs", "Hf₃AlN ends, before relaxing and in one cell of its face, in Hf₂, Hf at 1.0 Å, N₂ at 1.5 Å, Hf at 1.9 Å", "TaAs ends, before relaxing and in one cell of its face, in Ta, As at 1.0 Å, Ta at 2.9 Å"], "other_endings": ["ranked 1.19 J/m² behind, before the first pair was started again, was the pair with Hf₃AlN ending in Al₂, Hf₂ at 1.4 Å, Hf at 2.4 Å, N₂ at 2.9 Å", "ranked 1.20 J/m² behind, before the first pair was started again, was the pair with Hf₃AlN ending in Al, Hf₂ at 1.4 Å, Hf at 2.4 Å, N₂ at 2.9 Å (the cut goes through a plane of Al₂, and leaves it partly filled, with Al)", "only the first pair of endings was started again, so the others' values aren't given"], "bonding": "shortest distance across 2.66 Å (As–Hf, the film's atom first); contacts within 1.17 times their covalent radii and 0.7 Å of both atoms' shortest: As–Hf 24.0 per nm² at 2.66–2.94 Å, Ta–Hf 3.4 per nm² at 2.96 Å", "structure": {"cell_A": [[3.295, 0.0, 0.0], [0.0, 17.668, 0.0], [0.0, 0.0, 40.96]], "symbols": "Al Al Hf Hf Hf N N Hf Hf Hf Al Al Hf Hf Hf N N Hf Hf Hf Al Al Hf Hf Hf N N Hf Hf Hf Al Al Hf Hf Hf N N Hf Hf Hf Al Al Hf Hf Hf N N Hf Hf Hf Al Al Hf Hf Hf N N Hf Hf Hf As Ta As Ta As Ta As Ta As Ta As Ta As Ta As Ta As Ta As Ta As Ta As Ta As Ta As Ta As Ta As Ta As Ta As Ta As Ta As Ta", "substrate_atoms": 60, "positions_from_the_learned_potential_A": [[3.29, 6.62, 6.8], [1.64, 2.21, 7.05], [1.64, 8.41, 8.32], [1.64, 4.84, 8.33], [3.29, 2.21, 9.33], [3.29, 17.65, 9.76], [3.29, 4.43, 9.76], [0.0, 6.63, 10.3], [1.65, 0.36, 11.24], [1.65, 4.06, 11.24], [1.65, 6.63, 12.58], [3.29, 2.21, 12.65], [0.0, 8.46, 13.99], [0.0, 4.79, 13.99], [1.65, 2.21, 14.96], [1.65, 0.0, 15.45], [1.65, 4.42, 15.45], [1.65, 6.63, 15.94], [3.29, 0.37, 16.91], [3.29, 4.05, 16.91], [3.29, 6.63, 18.25], [1.65, 2.21, 18.27], [1.65, 8.43, 19.66], [1.65, 4.82, 19.66], [0.0, 2.21, 20.53], [3.29, 0.02, 21.14], [3.29, 4.39, 21.14], [0.0, 6.63, 21.64], [1.65, 0.54, 22.46], [1.65, 3.88, 22.46], [3.29, 15.46, 6.8], [1.64, 11.05, 7.05], [1.64, 17.24, 8.32], [1.64, 13.67, 8.33], [3.29, 11.04, 9.33], [3.29, 8.81, 9.76], [3.29, 13.27, 9.76], [0.0, 15.46, 10.3], [1.65, 9.19, 11.24], [1.65, 12.89, 11.24], [1.65, 15.46, 12.58], [3.29, 11.04, 12.65], [0.0, 17.3, 13.99], [0.0, 13.62, 13.99], [1.65, 11.04, 14.96], [1.65, 8.83, 15.45], [1.65, 13.25, 15.45], [1.65, 15.46, 15.94], [3.29, 9.21, 16.91], [3.29, 12.88, 16.91], [3.29, 15.46, 18.25], [1.65, 11.04, 18.27], [1.65, 17.27, 19.66], [1.65, 13.65, 19.66], [0.0, 11.04, 20.53], [3.29, 8.86, 21.14], [3.29, 13.23, 21.14], [0.0, 15.46, 21.64], [1.65, 9.37, 22.46], [1.65, 12.72, 22.46], [0.0, 12.79, 34.16], [1.65, 14.56, 33.19], [3.29, 11.01, 31.16], [1.65, 12.78, 30.14], [1.65, 11.01, 28.26], [0.0, 12.78, 27.28], [0.0, 12.78, 24.45], [1.65, 3.94, 25.54], [0.0, 16.32, 34.16], [1.65, 0.42, 33.19], [3.29, 14.54, 31.16], [1.65, 16.31, 30.14], [1.65, 14.54, 28.26], [0.0, 16.31, 27.28], [0.0, 2.18, 24.45], [1.65, 14.54, 25.54], [0.0, 2.19, 34.16], [1.65, 3.95, 33.19], [3.29, 0.41, 31.16], [1.65, 2.18, 30.14], [1.65, 0.41, 28.26], [0.0, 2.18, 27.28], [0.0, 5.71, 24.45], [1.65, 0.41, 25.54], [0.0, 5.72, 34.16], [1.65, 7.49, 33.19], [3.29, 3.94, 31.16], [1.65, 5.71, 30.14], [1.65, 3.94, 28.26], [0.0, 5.71, 27.28], [0.0, 9.24, 24.45], [1.65, 11.01, 25.54], [0.0, 9.26, 34.16], [1.65, 11.02, 33.19], [3.29, 7.48, 31.16], [1.65, 9.24, 30.14], [1.65, 7.48, 28.26], [0.0, 9.24, 27.28], [0.0, 16.31, 24.45], [1.65, 7.48, 25.54]], "relaxed_positions_A": [[3.29, 6.62, 6.8], [1.64, 2.21, 7.05], [1.64, 8.41, 8.32], [1.64, 4.84, 8.33], [3.29, 2.21, 9.33], [3.29, 17.65, 9.76], [3.29, 4.43, 9.76], [0.0, 6.63, 10.3], [1.65, 0.36, 11.24], [1.65, 4.06, 11.24], [1.65, 6.63, 12.58], [3.29, 2.21, 12.65], [0.0, 8.46, 13.99], [0.0, 4.79, 13.99], [1.65, 2.21, 14.96], [1.65, 0.0, 15.45], [1.65, 4.42, 15.45], [1.65, 6.63, 15.94], [3.29, 0.37, 16.91], [3.29, 4.05, 16.91], [3.29, 6.62, 18.24], [1.65, 2.21, 18.3], [1.65, 8.44, 19.66], [1.65, 4.82, 19.7], [0.0, 2.21, 20.56], [3.29, 0.01, 21.14], [3.29, 4.4, 21.14], [0.0, 6.68, 21.72], [1.65, 0.38, 22.56], [1.65, 4.03, 22.56], [3.29, 15.46, 6.8], [1.64, 11.05, 7.05], [1.64, 17.24, 8.32], [1.64, 13.67, 8.33], [3.29, 11.04, 9.33], [3.29, 8.81, 9.76], [3.29, 13.27, 9.76], [0.0, 15.46, 10.3], [1.65, 9.19, 11.24], [1.65, 12.89, 11.24], [1.65, 15.46, 12.58], [3.29, 11.04, 12.65], [0.0, 17.3, 13.99], [0.0, 13.62, 13.99], [1.65, 11.04, 14.96], [1.65, 8.83, 15.45], [1.65, 13.25, 15.45], [1.65, 15.46, 15.94], [3.29, 9.21, 16.91], [3.29, 12.88, 16.91], [3.29, 15.47, 18.24], [1.65, 11.04, 18.23], [1.65, 17.26, 19.7], [1.65, 13.65, 19.66], [0.0, 11.04, 20.43], [3.29, 8.86, 21.1], [3.29, 13.22, 21.1], [0.0, 15.4, 21.72], [1.65, 9.47, 22.47], [1.65, 12.61, 22.47], [-0.0, 12.81, 34.12], [1.64, 14.58, 33.16], [3.29, 11.03, 31.12], [1.65, 12.8, 30.1], [1.65, 11.03, 28.23], [0.0, 12.81, 27.27], [0.0, 12.83, 24.55], [1.65, 3.88, 25.51], [-0.0, 16.34, 34.12], [1.64, 0.44, 33.16], [3.29, 14.57, 31.12], [1.65, 16.33, 30.1], [1.65, 14.58, 28.19], [0.0, 16.33, 27.22], [0.0, 2.2, 24.17], [1.65, 14.73, 25.37], [-0.0, 2.21, 34.12], [1.64, 3.98, 33.16], [3.29, 0.43, 31.12], [1.65, 2.2, 30.1], [1.65, 0.43, 28.23], [0.0, 2.2, 27.28], [0.0, 5.59, 24.27], [1.65, 0.52, 25.51], [-0.0, 5.74, 34.12], [1.64, 7.51, 33.16], [3.29, 3.97, 31.12], [1.65, 5.73, 30.1], [1.65, 3.97, 28.23], [-0.0, 5.73, 27.22], [0.0, 9.24, 24.54], [1.65, 11.03, 25.52], [-0.0, 9.28, 34.12], [1.64, 11.04, 33.16], [3.29, 7.5, 31.12], [1.65, 9.27, 30.1], [1.65, 7.49, 28.19], [0.0, 9.26, 27.27], [0.0, 16.49, 24.27], [1.65, 7.34, 25.37]], "largest_force_eV_per_A": 0.04}, "notes_on_the_results": {"warnings": ["TaAs has few states at its Fermi level, which its faces, strain or doping can therefore move, and it's calculated without spin–orbit coupling.", "The joined cell has rearranged, moving an atom of Ta in TaAs by 2.1 Å, and another search could end elsewhere.", "Alone, the slab of TaAs has rearranged, moving an atom of Ta by 2.1 Å, much as in the joined cell. Its bare levels are that slab's, and the work is measured against it.", "The new slab is one more start, and not a search of the face's reconstructions, and the second joined cell is one more placing. A lower joined cell would have a higher work, and could have another line-up and dipole. The comparison with measurements had each search's own bare slabs and joined cell, so it doesn't test a work that is found this way.", "The pairs of endings were ranked before this one was started again, and another could come first if it were too. The standard errors don't allow for that, or for a tie between endings."]}, "run_times": ["structure search with the learned potential PET-MAD and D3 (100 atoms): 184 s on 16 vCPUs (AMD EPYC).", "r²SCAN+rVV10 relaxation of a slab in our DFT code, 7 runs (40 to 100 atoms): 178 to 1,106 s each on 16 vCPUs (AMD EPYC, Intel Xeon).", "r²SCAN+rVV10 single point of a slab in our DFT code, 3 runs (100 atoms): 502 to 558 s each on 60 vCPUs (AMD EPYC).", "r²SCAN+rVV10 single point of a slab in our DFT code, 4 runs (40 to 60 atoms): 101 to 410 s each on 16 vCPUs (AMD EPYC, Intel Xeon).", "r²SCAN+rVV10 single point of a slab in our DFT code, 2 runs (100 atoms): 630 to 637 s each on 32 vCPUs (AMD EPYC, Intel Xeon).", "r²SCAN+rVV10 single point of a slab in our DFT code, 3 runs (40 to 60 atoms): 98 to 190 s each on 16 vCPUs (AMD EPYC).", "r²SCAN+rVV10 relaxation of a slab in our DFT code (40 atoms): 302 s on 8 vCPUs (Intel Xeon).", "search of a film's placings with the learned potential PET-MAD and D3 (100 atoms): 74 s on 16 vCPUs (AMD EPYC).", "r²SCAN+rVV10 relaxation of a slab in our DFT code (100 atoms): 836 s on 16 vCPUs (Intel Xeon)."]}